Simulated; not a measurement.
{"formula": "BaGeO3", "space_group": "P-1", "property": "Bader charges", "method": {"name": "r²SCAN, with Bader's analysis of the density", "program": "our DFT code", "known_error": "In our tests on over 100 crystals, our DFT code's and VASP's mean charges of an element differed by 0.01 e in the median, and by about 0.3 e at most, in perchlorates, where our DFT code's match a calculation with all the electrons."}, "notes": ["A Bader charge is not an oxidation state: in a salt it's usually smaller, and in an alloy it also counts how the atoms share the space.", "Our own script averages the atoms' charges, and gives any maximum of the density on a bond between two like atoms of a non-metal or metalloid to those atoms.", "The remaining notes are on the crystal's structure and ground state.", "The gap in r²SCAN is typically 20 to 30% too narrow, by our tests."], "caution": "The crystal's structure or ground state is in some doubt; see the notes after the results.", "values": {"mean_charges_e": {"Ba": 1.64, "Ge": 2.42, "O": -1.35}, "mean_basin_volumes_Å3": {"Ba": 26.2, "Ge": 8.6, "O": 18.5}}, "structure": {"cell": {"a": 7.509, "b": 8.056, "c": 9.485, "alpha": 106.51, "beta": 93.73, "gamma": 95.13}, "sites": [["Ba", "2i", 0.0507, 0.2577, 0.4928], ["Ba", "2i", 0.2054, 0.9403, 0.1242], ["Ba", "2i", 0.3171, 0.4816, 0.2195], ["Ge", "2i", 0.2101, 0.5582, 0.8301], ["Ge", "2i", 0.2422, 0.1508, 0.8021], ["Ge", "2i", 0.4329, 0.8036, 0.6527], ["O", "2i", 0.0195, 0.55, 0.7151], ["O", "2i", 0.0485, 0.06, 0.6847], ["O", "2i", 0.1987, 0.1694, 0.9821], ["O", "2i", 0.2101, 0.6141, 0.0182], ["O", "2i", 0.2941, 0.7124, 0.4941], ["O", "2i", 0.311, 0.3559, 0.7675], ["O", "2i", 0.3388, 0.2157, 0.3487], ["O", "2i", 0.3807, 0.7112, 0.8004], ["O", "2i", 0.4297, 0.0336, 0.7457]], "relaxed_in": "r²SCAN", "starting_structure": "a calculated one from the Alexandria database"}, "ground_state": {"method": "r²SCAN", "program": "our DFT code", "energy_above_hull_meV_per_atom": 51, "magnetic_order": "none"}, "notes_on_the_results": {"notes": ["The remaining notes are on the crystal's structure and ground state.", "The crystal lies 51 meV per atom above another structure of this formula, one from OQMD in space group C2/c.", "Another structure of this formula, one from the Materials Project in space group P2_12_12_1, lies 37 meV per atom below the crystal."]}, "run_times": {"this_property": ["Our DFT code, r²SCAN single point with Bader charges (30 atoms, 75 k-points): 34 s on 16 vCPUs (AMD EPYC)."]}}